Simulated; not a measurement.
{"formula": "MgCuSn", "space_group": "F-43m", "property": "Mössbauer parameters", "of": {"nucleus": "119Sn"}, "method": {"name": "r²SCAN", "program": "dft", "known_error": "In our tests its isomer shifts missed 27 measured ones by 0.12 mm/s on average, and its splittings were typically a quarter off, and too large for tin(II)."}, "notes": ["The parameters are for atoms at rest.", "The isomer shift is against CaSnO₃ or SnO₂, from the density at the nucleus by a straight line that is fitted to measured shifts. How well it ranks similar crystals hasn't been tested.", "The values leave out spin–orbit coupling."], "caution": "The crystal's structure or ground state is in some doubt; see the notes after the results.", "structure": {"cell": {"a": 6.178}, "sites": [["Mg", "4a", 0, 0, 0], ["Cu", "4c", 0.25, 0.25, 0.25], ["Sn", "4b", 0.5, 0.5, 0.5]], "relaxed_in": "r²SCAN", "starting_structure": "a calculated one from the Materials Project"}, "values": {"sites": {"Sn": {"isomer_shift_mm_per_s": 1.84, "quadrupole_splitting_mm_per_s": 0}}}, "ground_state": {"method": "r²SCAN", "program": "dft", "energy_above_hull_meV_per_atom": 0, "magnetic_order": "none"}, "notes_on_the_results": {"notes": ["By Löwdin's projections, Sn's valence shell holds 1.67 s and 3.67 p electrons. These counts move charge from anions to cations, so they compare only between sites with like neighbours, and to about 0.03 electron. In a few test crystals an s electron was worth about +3.6 mm/s of shift, and a p electron −0.4.", "The remaining notes are on the crystal's structure and ground state.", "Learned potentials relaxed some other structures of this formula and put them higher, and DFT didn't calculate them, so one may still be lower."]}, "run_times": {"this_property": ["r²SCAN single point with electric field gradients, 2 runs (3 atoms): 16 s (19×19×19 k-mesh) and 40 s (26×26×26 k-mesh) on 4 vCPUs (Intel Xeon).", "r²SCAN single point (3 atoms, 15×15×15 k-mesh): 12 s on 4 vCPUs (Intel Xeon).", "Together these used 4.5 vCPU-minutes."]}}